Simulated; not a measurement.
{"formula": "CaPtO3", "space_group": "R-3", "property": "electric field gradients and quadrupole couplings", "method": {"name": "r²SCAN", "program": "dft", "known_error": "In our tests on 74 crystals, 83 quadrupole couplings of various elements lay typically 10% from the measured ones, and within 25% four times in five, though small ones can be far off."}, "notes": ["The gradients are for atoms at rest. Vzz is the tensor's principal value of largest size. A coupling is the size of eQVzz/h, for the isotope's tabulated quadrupole moment Q (Stone, IAEA, INDC(NDS)-0833, 2021).", "Spin–orbit coupling is left out, which can move the gradients at and beside Pt. In our tests it moved some heavy elements' by next to nothing, and Bi's in Bi₂Se₃ by over half.", "The remaining notes are on the crystal's structure and ground state.", "In our tests on compounds of Rh, Ir, Pd, Pt or Au with oxygen or a halogen, the gap in r²SCAN was typically 30 to 50% narrower than HSE06's, which may itself be too wide."], "structure": {"cell": {"a": 5.434, "c": 14.948}, "sites": [["Ca", "6c", 0, 0, 0.1375], ["Pt", "6c", 0, 0, 0.3386], ["O", "18f", 0.0162, 0.3765, 0.9274]], "relaxed_in": "r²SCAN", "starting_structure": "a calculated one from the Open Quantum Materials Database"}, "values": {"sites": {"Ca": {"Vzz_1e21_V_per_m2": 0.138, "asymmetry": 0.0, "isotope": "43Ca", "quadrupole_coupling_size_MHz": 0.136, "highest_NQR_line_MHz": 0.029}, "Pt": {"Vzz_1e21_V_per_m2": null}, "O": {"Vzz_1e21_V_per_m2": -13.2, "asymmetry": 0.61, "Vzz_axis": "at 85° to its shortest bond (to Pt)", "isotope": "17O", "quadrupole_coupling_size_MHz": 8.2, "highest_NQR_line_MHz": 2.31}}}, "ground_state": {"method": "r²SCAN", "program": "dft", "energy_above_hull_meV_per_atom": 76, "magnetic_order": "none"}, "notes_on_the_results": {"notes": ["In 10²¹ V/m², Vzz comes out as +2.68 (asymmetry 0.00) at Pt. That isn't given as a value, since it's what is left of large parts that cancel, on which our codes have disagreed.", "By Löwdin's projections, O's p orbital along the axis of Vzz holds 1.86 electrons, and the two across it 1.55 each on average. These counts move charge from anions to cations, so they compare only between sites with like neighbours, and to about 0.03 electron. In our tests such counts followed large changes of a gradient, but not always those of about 10%.", "The remaining notes are on the crystal's structure and ground state.", "The crystal lies 76 meV per atom above another structure of this formula, a measured one (COD 9010961) in space group Cmcm."]}, "run_times": {"this_property": ["r²SCAN single point with electric field gradients (10 atoms, 7×7×7 k-mesh): 15 s on 4 vCPUs (Intel Xeon).", "r²SCAN single point (10 atoms, 7×7×7 k-mesh): 21 s on 4 vCPUs (Intel Xeon).", "Together these used 2.4 vCPU-minutes."]}}